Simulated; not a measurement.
{"formula": "K2Te", "space_group": "Fm-3m", "property": "an insulator's gap by self-consistent GW, the same whatever the starting functional", "method": {"name": "QSGW, starting from the crystal as relaxed in r²SCAN+rVV10", "program": "VASP 6.6.1; our DFT code", "as_run": ["QSGW, by VASP on top of our DFT code's G₀W₀, on the structure that r²SCAN+rVV10 relaxed in our DFT code, without spin–orbit coupling or phonons. Starting from HSE06, the levels and orbitals are iterated in both G and the screening."], "by_quantity": ["band gap, least direct gap: QSGW"], "in_general": "Quasiparticle self-consistent GW iterates the levels and orbitals until they reproduce themselves, so it doesn't depend on the starting functional. Its screening lacks the attraction between electrons and holes and is too weak, so its gaps were 0.55 eV wider than measured ones on average over 154 crystals (Großmann and colleagues, 2025). Spin–orbit coupling and phonons, which both narrow gaps, are left out. Our DFT code calculates the first step and VASP the further cycles. Our own scripts extrapolate the first step in plane waves and k-points, add the cycles' change, corrected for their coarse mesh, and interpolate onto denser bands."}, "notes": ["QSGW, by VASP on top of our DFT code's G₀W₀, on the structure that r²SCAN+rVV10 relaxed in our DFT code, without spin–orbit coupling or phonons. Starting from HSE06, the levels and orbitals are iterated in both G and the screening."], "values": {"band_gap_by_QSGW_in_eV": 4.85, "least_direct_gap_by_QSGW_in_eV": 4.89}, "structure": {"cell": {"a": 8.12}, "sites": [["K", "8c", 0.25, 0.25, 0.25], ["Te", "4a", 0, 0, 0]], "relaxed_in": "r²SCAN+rVV10", "starting_structure": "a measured one from the Crystallography Open Database"}, "notes_on_the_results": {"notes": ["Band gap by QSGW: 4.85 eV, indirect, from L to Γ. The least direct gap is 4.89 eV, at Γ. Other k-points, in another valley or along a flat band, lie so near an edge in energy that whether the gap is direct is too close to tell. Taken at face value, the valence band is about as high at a point near k = (0.5, 0.5, 0) as at L. Here k is in the reciprocal axes of the conventional cell.", "Between the two edge states HSE06 gives a gap of 3.00 eV, one step of GW from it gives 4.21 and QSGW gives 4.85.", "Spin–orbit coupling narrows r²SCAN's gap by 0.20 eV, which isn't included."], "on_the_method": {"caveats": ["The numerical error is about ±0.14 eV, its largest part from interpolating between the mesh's k-points."], "uncertainty_of_the_calculation": {"band gap": "0.14 eV"}}}, "run_times": {"this_calculation": ["Our DFT code, G₀W₀@HSE06 quasiparticle energies with their ground state, 2 runs (3 atoms, 321 bands, 100 eV screening cutoff): 9 s (16 k-points) and 21 s (4×4×4 k-mesh) on 4 vCPUs (Intel Xeon).", "Our DFT code, G₀W₀@r²SCAN quasiparticle energies with their ground state, 3 runs (3 atoms, 4 k-points): from 5 s (321 bands, 100 eV screening cutoff) to 17 s (1,291 bands, 260 eV screening cutoff) on 4 vCPUs (AMD EPYC), summing to 30 s.", "Our DFT code, G₀W₀@r²SCAN quasiparticle energies with their ground state (3 atoms, 4 k-points, 2,448 bands, 400 eV screening cutoff): 13 s on 16 vCPUs (AMD EPYC).", "Our DFT code, r²SCAN+rVV10 single point with band energies (3 atoms, 4×4×4 k-mesh, bands at 4 k-points): 4 s on 4 vCPUs (AMD EPYC).", "Our DFT code, r²SCAN single point, 2 runs (3 atoms): 4 s (4×4×4 k-mesh) and 4 s (7×7×7 k-mesh) on 4 vCPUs (AMD EPYC).", "Our DFT code, r²SCAN single point with band energies, 2 runs (3 atoms, 4×4×4 k-mesh): 3 s (bands at 12 k-points) and 4 s (bands at 33 k-points) on 4 vCPUs (AMD EPYC).", "Our DFT code, r²SCAN+SOC single point with band energies (3 atoms, 4×4×4 k-mesh, with a search for the band edges over many further k-points): 6 s on 16 vCPUs (Intel Xeon)."]}}